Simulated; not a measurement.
{"formula": "Cu2O", "space_group": "Pn-3m", "property": "a dopant's or impurity's charge states, levels and formation energy", "of": {"defect": "As on O's site"}, "series": ["Guests on O's site in Cu2O (Pn-3m)", "As on O's site in different crystals"], "results": {"r²SCAN": {"method": {"name": "r²SCAN supercell at one k-point, searched from several starting structures in PBEsol, with more supplied afterwards, corrected for its size, and set against HSE06's band edges, with the energies of the states that are stable or nearly so from a larger supercell of 120 atoms", "program": "VASP 6.6.1 for the supercells and the alignment of the band edges, and our DFT code for the host's permittivities, gap in HSE06 and competing phases, with our own scripts for the search, the relaxations and the size correction", "known_error": "As it's run here, 23 levels of single acceptors were 0.20 eV from measured ones on average, or 48% of their mean depth, and mostly too deep. It gave no value for 1 more, which may be the harder ones. The tests of the method as it's run here weren't blind: the calculation, and our rules for which values count, were refined after results on those cases had been seen, though nothing was fitted to them. With earlier builds and no larger supercell, a blind test missed our pass mark on 15 acceptors, whose depths were 0.20 eV from measured ones on average (75% of the mean depth), and mostly too large. Formation energies were checked only for 8 interstitial 3d metals in Si, and were 0.43 eV (16%) from measured ones on average, and mostly too low.", "formation_energies": "They are VASP's, all raised by 0.03 eV, which is our DFT code's difference from it on single points at a charge of 0, each with its own elements. That is because VASP's PAW files here are lighter."}, "values": {"host_band_gap_in_HSE06_eV": 2.03, "stable_charges": [0, -1], "further_charges_may_be_stable": true, "transition_levels": [{"charges": "0/-1", "above_valence_band_eV": 1.29, "below_conduction_band_eV": 0.75}], "formation_energy_with_fermi_level_at_valence_band_top_eV": {"0": 2.39, "-1": 3.68}, "formation_energy_with_fermi_level_in_mid_gap_eV": 2.39, "growth_for_these_energies": {"favours_the_defect": "most", "chemical_potentials_from_elements_at_0_K_eV": {"As": -0.83, "O": -1.57}, "in_equilibrium_with": ["the phases into which the crystal would decompose, in its place", "elemental Cu", "solid CuO from the Materials Project", "solid CuAs₂O₄ from the Materials Project"]}, "unpaired_electrons": {"0": 1, "-1": 0}, "capture_of_a_carrier": {"charge_before": -1, "captures": "hole", "zero_phonon_line_eV": 1.29, "relaxation_energy_eV": 0.2, "mean_phonon_energy_meV": null, "huang_rhys_factor": null, "classical_barrier_to_nonradiative_capture_eV": null, "emission_peak_if_radiative_eV": 1.09, "emission_width_at_300_K_eV": null}}, "bader_charges": {"method": "Bader's partition of r²SCAN's density in our DFT code, on VASP's structures and spins, in units of e. They are usually much smaller than formal charges.", "by_the_cell's_charge": {"+1": {"guest": -0.24, "atom_that_it_replaces": -1.15, "nearest_neighbours": [{"element": "Cu", "count": 6, "mean_charge": 0.45, "in_the_perfect_crystal": 0.57}]}, "0": {"guest": -0.37, "atom_that_it_replaces": -1.15, "nearest_neighbours": [{"element": "Cu", "count": 5, "mean_charge": 0.37, "in_the_perfect_crystal": 0.57}]}, "−1": {"guest": -0.42, "atom_that_it_replaces": -1.15, "nearest_neighbours": [{"element": "Cu", "count": 5, "mean_charge": 0.31, "in_the_perfect_crystal": 0.57}]}}}, "second_code": {"method": "Our DFT code repeated the stable states in r²SCAN as single points on VASP's structures and spins, with its own PAW files and its own energies of the elements. It then searched each for a lower electronic state, with the spin free and the atoms held. The structures, the band edges, any change in a larger supercell and any hydrogen-like estimate are taken from the first calculation, so those aren't checked.", "levels_above_valence_band": {"(0/−1)": {"VASP_eV": 1.29, "dft_eV": 1.21, "difference_as_percent_of_the_gap": -3.6}}, "formation_energy_from_the_elements_in_mid_gap": {"VASP_eV": 3.1, "dft_eV": 3.13, "difference_as_percent": 0.9}, "search_by_charge": {"+1": "It found no state more than 0.05 eV lower.", "0": "It found no state more than 0.05 eV lower.", "−1": "It found no state more than 0.05 eV lower."}}, "g0w0": {"method": "Our DFT code ran G₀W₀ from r²SCAN, without spin–orbit coupling, on the host's own cell, with a k-mesh of 4×4×4, and on the defect's closed shells, with the supercell's 54 sites and one k-point. A closed shell's quasiparticle gives the level with the atoms held, and our own code corrects that for the cell's size, taking its charge as a point. VASP's energy of the relaxation that follows is added where an electron leaves, and subtracted where one arrives. A level that takes several electrons at once is the mean of its steps. These levels weren't converged in the cell's size or checked against measurements, and a d or f level can depend strongly on the functional from which G₀W₀ starts.", "host's_gap_eV": 1.7, "levels": {"(0/−1)": {"r²SCAN's_level_as_percent_of_HSE06's_gap": 63, "G₀W₀'s_level_above_its_valence_band_eV": 0.89, "as_percent_of_its_gap": 52, "steps": [{"from_charge": -1, "to_charge": 0, "G₀W₀'s_level_with_the_atoms_held_eV": 0.69, "r²SCAN's_relaxation_energy_eV": 0.2}]}}}}, "HSE06": {"method": {"name": "HSE06 supercell at one k-point, with the atoms relaxed from where r²SCAN left them after a search in PBEsol, and from the structures that were supplied afterwards, and corrected for its size, with r²SCAN's changes of energy in a larger supercell of 120 atoms", "program": "Our DFT code, after the semilocal runs in VASP 6.6.1, with our own scripts for the search, the relaxations and the size correction", "known_error": "As it's run here, 22 levels of single acceptors were 0.12 eV from measured ones on average, or 29% of their mean depth. It gave no value for 2 more, which may be the harder ones. The tests of the method as it's run here weren't blind: the calculation, and our rules for which values count, were refined after results on those cases had been seen, though nothing was fitted to them."}, "values": {"host_band_gap_eV": 2.03, "stable_charges": [1, 0, -1], "transition_levels": [{"charges": "+1/0", "above_valence_band_eV": 0.36, "below_conduction_band_eV": 1.68}, {"charges": "0/-1", "above_valence_band_eV": 0.56, "below_conduction_band_eV": 1.47}], "capture_of_a_carrier": {"charge_before": 0, "captures": "electron", "zero_phonon_line_eV": 1.47, "relaxation_energy_eV": 0.68, "mean_phonon_energy_meV": null, "huang_rhys_factor": null, "classical_barrier_to_nonradiative_capture_eV": null, "emission_peak_if_radiative_eV": 0.79, "emission_width_at_300_K_eV": null}}}, "DD-RSH-CAM": {"method": {"name": "DD-RSH-CAM supercell at one k-point, with the atoms relaxed from where r²SCAN left them after a search in PBEsol, and also from where the other hybrid did, and from the structures that were supplied afterwards, and corrected for its size, with r²SCAN's changes of energy in a larger supercell of 120 atoms", "program": "Our DFT code, after the semilocal runs in VASP 6.6.1, with our own scripts for the search, the relaxations and the size correction", "known_error": "As it's run here, 20 levels of single acceptors were 0.53 eV from measured ones on average, or 122% of their mean depth, and mostly too deep. We count that as a miss. It gave no value for 4 more, which may be the harder ones. The tests of the method as it's run here weren't blind: the calculation, and our rules for which values count, were refined after results on those cases had been seen, though nothing was fitted to them."}, "values": {"host_band_gap_eV": 2.34, "stable_charges": null, "transition_levels": [{"charges": "0/-1", "above_valence_band_eV": null, "below_conduction_band_eV": null}]}}}, "formation_energy_from_the_elements_in_mid_gap": {"about": "The guest comes from its element at 0 K, and any atom that it replaces returns to its own, so no compound limits their chemical potentials. The Fermi level is in the middle of HSE06's gap, and each method has its own lowest charge there. The elements have r²SCAN's structures and magnetic orders in each method, but for weak moments and moves worth under 0.05 eV, and any change that r²SCAN found in a larger supercell is added in each, unless the notes on HSE06 say otherwise. Unless it's noted otherwise, the r²SCAN and rev-vdW-DF2 values are VASP's, shifted by our DFT code's difference from it on single points in r²SCAN. The HSE06 value comes from the same code and supercells as its levels, with no dispersion forces. The rev-vdW-DF2 value comes from single points in VASP on r²SCAN's structures and spins, at each charge within 0.5 eV of the lowest in r²SCAN. HSE06's and rev-vdW-DF2's formation energies haven't been checked against measurements. The charge in mid-gap is 0 in r²SCAN, −1 in HSE06, 0 in rev-vdW-DF2.", "r²SCAN": {"program": "VASP, shifted towards our DFT code", "charge": 0, "energy_eV": 3.13}, "HSE06": {"program": "our DFT code", "charge": -1, "energy_eV": 3.25, "by_charge_with_fermi_level_at_valence_band_top_eV": {"+1": 3.35, "0": 3.7, "−1": 4.26}}, "rev-vdW-DF2": {"program": "VASP, shifted towards our DFT code", "charge": 0, "energy_eV": 3.12}, "agreement": {"on_the_sign": "they agree", "spread_eV": 0.13, "spread_as_percent_of_the_mean_size": 4}}, "explaining_quantities": {"about": "These are for the first supercell, and the charges that came out stable, except those whose energy is only an estimate. Each functional relaxes from the last one's structure, and stops once it's predicted to gain under 8 meV more (16 in r²SCAN, after its first step), so distances may be a few hundredths of an Å off its own minimum, or still the last one's. One k-point can split bonds that should be equal, by as much as 6% for a soft centre in a narrow gap, and so a splitting of that size doesn't show a real distortion. A guest's move off its site may be false too. Orbitals are Kohn–Sham ones at the supercell's one k-point, which misses the band edges, and count from that functional's own valence-band top with no correction for the cell's charge, so they aren't transition levels. The nearest atoms needn't all be bonded.", "host_band_edges_on_r²SCAN's_structure_with_the_mean_potentials_aligned": {"r²SCAN": {"valence_band_top_eV": 0.0, "conduction_band_bottom_eV": 0.79}, "HSE06": {"valence_band_top_eV": -0.82, "conduction_band_bottom_eV": 1.21}}, "host_static_permittivity_in_r²SCAN_principal_values": [9.2, 9.2, 9.2], "r²SCAN": {"moments_and_shares": "within VASP's atomic spheres", "nearest_atoms_of_the_replaced_atom_Å": {"Cu": [1.84, 1.84, 1.84, 1.84]}, "by_charge": {"+1": {"is_settled": false, "nearest_atoms_Å": {"Cu": [2.24, 2.32, 2.33, 2.39, 2.63, 2.66]}, "guest_off_its_site_Å": 1.14, "largest_move_of_a_host_atom_Å": 1.08, "the_cell's_moment_μB": 0, "highest_filled_orbital": {"eV": -0.16, "percent_on_the_guest": 2}, "lowest_empty_orbital": {"eV": 0.13, "percent_on_the_guest": 12}}, "0": {"nearest_atoms_Å": {"Cu": [2.23, 2.32, 2.37, 2.7, 2.73]}, "guest_off_its_site_Å": 1.15, "largest_move_of_a_host_atom_Å": 0.97, "the_cell's_moment_μB": 1, "moment_on_the_guest_μB": 0.14, "highest_filled_orbital": {"eV": 0.15, "percent_on_the_guest": 11}, "lowest_empty_orbital": {"eV": 0.48, "percent_on_the_guest": 12}}, "-1": {"nearest_atoms_Å": {"Cu": [2.2, 2.22, 2.22, 2.26, 2.35]}, "guest_off_its_site_Å": 0.38, "largest_move_of_a_host_atom_Å": 1.13, "the_cell's_moment_μB": 0, "highest_filled_orbital": {"eV": 0.17, "percent_on_the_guest": 7}, "lowest_empty_orbital": {"eV": 1.3, "percent_on_the_guest": 2}}}}, "HSE06": {"moments_and_shares": "Hirshfeld's and Voronoi's, in our DFT code", "nearest_atoms_of_the_replaced_atom_Å": {"Cu": [1.84, 1.84, 1.84, 1.84]}, "by_charge": {"+1": {"nearest_atoms_Å": {"Cu": [2.24, 2.31, 2.32, 2.39, 2.57, 2.57]}, "guest_off_its_site_Å": 1.11, "largest_move_of_a_host_atom_Å": 1.08, "the_cell's_moment_μB": 0, "highest_filled_orbital": {"eV": -0.08, "percent_on_the_guest": 11}, "lowest_empty_orbital": {"eV": 0.94, "percent_on_the_guest": 18}}, "0": {"nearest_atoms_Å": {"Cu": [2.24, 2.27, 2.35, 2.72, 2.75]}, "guest_off_its_site_Å": 1.08, "largest_move_of_a_host_atom_Å": 1.0, "the_cell's_moment_μB": 1, "highest_filled_orbital": {"eV": 0.21, "percent_on_the_guest": 12}, "lowest_empty_orbital": {"eV": 1.23, "percent_on_the_guest": 21}}, "-1": {"nearest_atoms_Å": {"Cu": [2.21, 2.22, 2.23, 2.25, 2.46]}, "largest_move_of_a_host_atom_Å": 0.97, "the_cell's_moment_μB": 0, "highest_filled_orbital": {"eV": 0.21}, "lowest_empty_orbital": {"eV": 2.64, "percent_on_the_guest": 1}}}}, "DD-RSH-CAM": {"moments_and_shares": "Hirshfeld's and Voronoi's, in our DFT code", "nearest_atoms_of_the_replaced_atom_Å": {"Cu": [1.84, 1.84, 1.84, 1.84]}, "by_charge": {"0": {"is_settled": false, "nearest_atoms_Å": {"Cu": [2.22, 2.22, 2.23, 2.26]}, "guest_off_its_site_Å": 0.35, "largest_move_of_a_host_atom_Å": 0.55, "the_cell's_moment_μB": 1, "moment_on_the_guest_μB": 0.06, "highest_filled_orbital": {"eV": 0.61, "percent_on_the_guest": 12}, "lowest_empty_orbital": {"eV": 2.42, "percent_on_the_guest": 7}}, "-1": {"is_settled": false, "nearest_atoms_Å": {"Cu": [2.22, 2.23, 2.23, 2.25, 2.56]}, "guest_off_its_site_Å": 0.19, "largest_move_of_a_host_atom_Å": 0.86, "the_cell's_moment_μB": 0, "highest_filled_orbital": {"eV": 0.33, "percent_on_the_guest": 13}, "lowest_empty_orbital": {"eV": 3.06, "percent_on_the_guest": 2}}}}}, "structure": {"host": {"relaxed_in": "r²SCAN", "relaxed_by": "our DFT code", "origin_choice": 2, "cell": {"a": 4.247}, "sites": [["Cu", "4b", 0, 0, 0], ["O", "2a", 0.25, 0.25, 0.25]], "starting_structure": "a measured one from the Crystallography Open Database"}, "defect_in_r²SCAN": {"supercell_vectors_Å": [[0.0, -4.247, -8.493], [-8.493, 0.0, 4.247], [-4.247, 8.493, 0.0]], "the_16_nearest_atoms_from_the_guest_by_charge_Å": {"+1, not settled": [["Cu", -2.23, 0.19, 0.05], ["Cu", 1.1, -2.02, -0.31], ["Cu", 1.06, -0.28, -2.05], ["Cu", -1.12, -1.5, -1.49], ["Cu", 1.08, 0.33, 2.38], ["Cu", 1.06, 2.42, 0.26], ["O", 2.23, 1.46, 1.38], ["Cu", -1.22, -1.76, 2.33], ["Cu", -1.22, 2.3, -1.88], ["Cu", 3.22, 0.33, 0.29], ["O", -2.52, 1.55, 1.45], ["O", -0.19, -0.62, 3.37], ["O", -0.19, 3.36, -0.76], ["O", 1.81, 1.3, -2.84], ["O", 1.9, -2.85, 1.23], ["Cu", -1.32, 2.51, 2.45]], "0": [["Cu", -0.02, -2.19, 0.43], ["Cu", -0.46, 0.96, -2.04], ["Cu", -2.08, 1.03, -0.11], ["Cu", -1.57, -1.21, -1.31], ["Cu", 2.44, 1.04, 0.51], ["Cu", 0.17, 1.06, 2.5], ["Cu", 2.16, -1.18, -1.62], ["O", 1.41, 2.16, 1.62], ["Cu", 0.22, 3.02, 0.45], ["O", 3.33, -0.09, -0.67], ["O", 1.38, -2.61, 1.71], ["Cu", -2.02, -1.25, 2.49], ["O", 1.01, 1.94, -2.84], ["O", -1.05, 0.01, 3.45], ["Cu", 2.34, -1.29, 2.54], ["O", -2.95, 1.89, 1.39]], "-1": [["Cu", -1.51, 1.22, 1.03], ["Cu", 1.22, -1.59, 0.97], ["Cu", -0.76, -0.97, -1.85], ["Cu", 0.95, 1.01, -1.78], ["Cu", 2.21, 0.68, 0.4], ["Cu", -1.0, -1.03, 2.81], ["Cu", -1.03, -3.1, 0.71], ["Cu", 1.23, 1.25, 2.85], ["Cu", -3.16, -1.01, 0.85], ["Cu", 1.16, 3.17, 0.72], ["O", -2.12, -2.15, 1.86], ["Cu", 1.19, -3.08, -1.43], ["Cu", -1.09, 3.07, -1.56], ["Cu", -3.15, 1.07, -1.47], ["Cu", 3.3, -0.98, -1.25], ["O", 2.35, 2.21, 1.75]]}}}, "notes": {"on all the methods": ["Charges from +1 to −1 were calculated, in a supercell of 54 atoms whose images lie 9.5 Å apart. There, at one mean-value k-point, away from Γ, VASP relaxed 52 defect structures with PBEsol, and then, with r²SCAN, the best at each charge that the defect held. A relaxation stops, often at its first step in the second functional, once it is predicted to gain under 4 meV more in the first or 8 meV in the second (16 after its first step), and that gain is counted. One that runs out of steps may have up to 50 meV left. The size correction (after Kumagai and Oba) uses a static permittivity of 9.2. Of the structures in PBEsol, 36 began from random distortions, at charges of +1, 0 and −1. Where PBEsol left other forms near the best there, the lowest few were relaxed in r²SCAN too. Last, two in PBEsol began from the best structure of a nearby charge. That stage, with its finds carried to nearby charges, lowered the first supercell's own state by 0.07 eV at 0. Since the first supercell's size can decide between close structures, six more of them, at charges of +1 and −1, were relaxed in r²SCAN in a larger one too. Of those, one gave no usable energy. No clearly lower state came of that. After all that, one more structure was supplied, since other runs of ours suggested a lower state or a further stable charge. At +1 there was one from an earlier search of ours for the same defect, in PBEsol and r²SCAN. That one was relaxed in r²SCAN in the first supercell and, if it was sound there, in the larger one, which decides. That lowered r²SCAN's own state by 0.35 eV at +1. No such find was supplied at other charges, whose changes in the larger supercell stay as they were.", "Only the nearest neighbours are listed, so longer bonds may be left out.", "Every value leaves out spin–orbit coupling, which in r²SCAN narrows the host's gap by 0.09 eV (11%).", "The host was relaxed with its symmetry kept. On a coarser k-mesh that both codes took, VASP's gap with the supercell's PAW files differs from our DFT code's in HSE06 by +0.007 eV (+0.4%), and in DD-RSH-CAM by +0.018 eV (+0.8%).", "DD-RSH-CAM's share of exact exchange comes from the electronic permittivity in r²SCAN, and wasn't made self-consistent. Fitted to the screening in the random-phase approximation on r²SCAN's bands, its inverse range is 1.37 Å⁻¹.", "The search can still miss a lower structure. In 91 settled defects of a random sample, twelve further random starting structures at each charge that they held lowered the least energy at some Fermi level by over 0.1 eV in 11, in r²SCAN's first supercell. The median of those falls was 0.4 eV (17% of the gap), and the largest 1.9 eV. Counting unstable charges too, 27 of 424 states fell by over 0.1 eV. This record's values include no such further random structures.", "At a charge of 0, the stage with random starts replaced the search's earlier state, for a gain of under 0.5 eV. That earlier state didn't go on to any larger supercell or hybrid, where it could be the lower. ", "To scale any error here, 0.1 eV is 4.9% of this crystal's gap in HSE06. The tests and other runs of ours that the methods' notes cite mostly used earlier builds of the programs."], "on r²SCAN": ["Aligned by the mean electrostatic potential, HSE06's valence-band top lies 0.82 eV below r²SCAN's, and its conduction-band bottom 0.42 eV above r²SCAN's, whose gap is 0.79 eV with the supercell's settings. Unless it is said below, a deep level stays put while those edges move, so its depth changes by that edge's shift.", "With r²SCAN, VASP also relaxed the states that are stable or nearly so in a larger supercell, of 120 atoms whose images lie 12.7 Å apart, and corrected them likewise. That changed their energies by −0.11 eV at +1, −0.02 eV at 0 and −0.02 eV at −1. The results include those changes, while the structures and the relaxation that follows a capture are the first cell's. Any other charge takes the change of the nearest one that was repeated. Counting from the valence-band top, the first cell alone gave (+1/0) at 0.70 eV; (0/−1) at 1.29 eV. Not all of that is settled.", "It isn't clear whether one of its orbitals shifts with a band edge from r²SCAN to HSE06, which leaves its donor level (between 1.24 and 2.03 eV below the conduction-band bottom) unsettled.", "At a charge of −1, it has 5 Cu at 2.20 to 2.35 Å, where O had 4 Cu at 1.84 Å, and lies 0.4 Å off the site, and one Cu atom has moved 1.1 Å towards the defect's site. At a charge of 0, with one unpaired electron and 56% of the atoms' spin on one As and four Cu, it has 5 Cu at 2.23 to 2.70 Å, where O had 4 Cu at 1.84 Å, and lies 1.2 Å off the site, and one Cu atom has moved 1.0 Å away from the defect's site. At a charge of +1, it has 6 Cu at 2.24 to 2.66 Å, where O had 4 Cu at 1.84 Å, and lies 1.1 Å off the site, and one Cu atom has moved 1.1 Å away from the defect's site.", "These energies put the crystal 34 meV per atom above its competing phases of other formulas, so it is taken as level with them, which narrows the chemical potentials' range or fixes them.", "At a charge of −1 the defect can capture a hole from the valence-band top, which frees 1.29 eV. The atoms then move, by 20.2 amu^½ Å in mass-weighted distance, and give 0.20 eV to phonons, so the emission peaks at 1.09 eV. Of that relaxation, 0.02 eV is the correction for the cell's size, mostly for the ions' polarisation beyond it. The motion and its forces are only those within the cell. Any error in HSE06's gap passes into these energies. So this capture's relaxation probably includes a step from one well to another, which one pair of parabolas doesn't describe, and no phonon energy, Huang–Rhys factor, barrier or width is given. With the atoms held, the captured hole's level lies near its band as the supercell's own run has that, which needn't be at the edge from which these energies count. So it may be mixed with that band's states, which would weaken the forces, and the phonons' energy, the Huang–Rhys factor and any emission's width aren't settled. In our tests of an earlier version of this method in GaN, emission peaks were 0.15 to 0.9 eV too low, or 4 to 26% of its gap.", "The energy at a charge of +1 turns on whether one of its orbitals shifts with a band edge from r²SCAN to HSE06, so neither that nor its levels are settled. Whether a charge more positive than 0 is stable isn't known, since that turns on an energy that this method can't give.", "These numbers aren't settled, and are only for information. With the Fermi level at the valence-band top, the formation energy came out at 1.60 eV at a charge of +1. Counted from the valence-band top, the runs put the level (+1/0) at 0.79 eV.", "O₂ is taken as no richer than at 1000 K and 1 bar, and all else is at 0 K.", "The supercell's shape and volume were held, and the strain around this As reaches its images, so the formation energies may be too high or too low.", "The chemical potentials rest on energies at 0 K in r²SCAN, by our DFT code, of the elements, the host and any competing phases, each relaxed within its symmetry and searched for lower magnetic states in small cells. Those phases were picked from lists of known and predicted crystals by earlier calculations and learned potentials' estimates, so one may have been missed. Unmeasured cells that seem to be only the host with a little of the guest weren't counted.", "Between the charges 0 and −1 this As's Bader charge changes by only 0.05 e, so the carriers that make that difference probably lie mostly on the host's atoms."], "on HSE06": ["Our DFT code then relaxed the perfect cell and four of the defect's structures in HSE06, on the same lattice. The perfect cell's atoms moved by up to 0.01 Å, which gained 0.01 eV, and the defect's structures were given the same moves beforehand. The valence-band top is the perfect cell's highest level, moved by HSE06's step from its k-point to the true top, and the gap of 2.0 eV is HSE06's by our DFT code.", "At each structure's end our DFT code searched for a lower electronic state, with the net spin free. The atoms were held in that search, so it can miss a state that is lower only once they have moved. At a charge of +1 the state that counts is that search's, with opposed moments and no net spin, and lies 0.08 eV below the state with no net spin from which the search began, which is part of its gain on relaxing.", "Last, this hybrid relaxed the defect straight from each supplied structure. At +1 that gave the state that counts, whose gain on relaxing is from there.", "With r²SCAN, VASP also relaxed the states that are stable or nearly so in a larger supercell, of 120 atoms whose images lie 12.7 Å apart, and corrected them likewise. That changed their energies by −0.11 eV at +1, −0.02 eV at 0 and −0.02 eV at −1. HSE06 wasn't run in that cell, and its energies at those charges are given the same changes. Any other charge takes the change of the nearest one that was repeated.", "As the Fermi level rises through the gap, the defect's charge goes from +1 to 0, then −1. (+1/0) lies 0.36 eV above the valence-band top and 1.68 eV below the conduction-band bottom. (0/−1) lies 0.56 eV above the valence-band top and 1.47 eV below the conduction-band bottom.", "Counting from the valence-band top, the study from r²SCAN's energies, in the same gap, has (+1/0) at 0.79 eV; (0/−1) at 1.29 eV. Not all of that study's levels are settled.", "At a charge of −1, it has 5 Cu at 2.21 to 2.46 Å, where O had 4 Cu at 1.84 Å, and lies 0.3 Å off the site, and one Cu atom has moved 1.0 Å towards the defect's site. At a charge of 0, with one unpaired electron and 54% of the atoms' spin on one As and three Cu, it has 5 Cu at 2.24 to 2.72 Å, where O had 4 Cu at 1.84 Å, and lies 1.1 Å off the site, and one Cu atom has moved 1.0 Å away from the defect's site. At a charge of +1, it has 6 Cu at 2.24 to 2.57 Å, where O had 4 Cu at 1.84 Å, and lies 1.1 Å off the site, and one Cu atom has moved 1.1 Å away from the defect's site.", "The defect's own relaxation in HSE06 gained 0.21 eV at +1, 0.10 eV at 0 and 0.19 eV at −1.", "At a charge of 0 the defect can capture an electron from the conduction-band bottom, which frees 1.47 eV. The atoms then move, by 17.7 amu^½ Å in mass-weighted distance, and give 0.68 eV to phonons, so the emission peaks at 0.79 eV. Of that relaxation, 0.06 eV is the correction for the cell's size, mostly for the ions' polarisation beyond it. The motion and its forces are only those within the cell. Any error in HSE06's gap passes into these energies. So this capture's relaxation may include a step from one well to another, which one pair of parabolas doesn't describe, and no phonon energy, Huang–Rhys factor, barrier or width is given. This hybrid's light, as it's calculated here, wasn't checked against measurement.", "The charge 0 is stable by only 0.10 eV, which is within this method's error, so it may not be stable at all."], "on DD-RSH-CAM": ["Our DFT code then relaxed the perfect cell and five of the defect's structures in DD-RSH-CAM, on the same lattice. The perfect cell's atoms moved by up to 0.01 Å, which gained 0.01 eV, and the defect's structures were given the same moves beforehand. The valence-band top is the perfect cell's highest level, moved by DD-RSH-CAM's step from its k-point to the true top, and the gap of 2.3 eV is DD-RSH-CAM's by our DFT code. DD-RSH-CAM's share of exact exchange falls from 100% at short range to 12% at long range, which is the inverse of the crystal's electronic permittivity, and is half way between at 0.3 Å. In our tests DD-RSH-CAM gives Cu₂O its measured gap, but makes those of CuCl, CuBr and CuI 0.5 to 0.8 eV too wide.", "At each structure's end our DFT code searched for a lower electronic state, with the net spin held, since that search didn't finish in the perfect cell. The atoms were held in that search, so it can miss a state that is lower only once they have moved. For the states that count it found none more than 0.03 eV lower.", "At a charge of 0 the defect was also relaxed from the structure and spin that it has in HSE06, which gave no clearly lower state that it holds tightly. Last, this hybrid relaxed the defect straight from each supplied structure. At +1 that gave no clearly lower state that is counted.", "With r²SCAN, VASP also relaxed the states that are stable or nearly so in a larger supercell, of 120 atoms whose images lie 12.7 Å apart, and corrected them likewise. That changed their energies by −0.11 eV at +1, −0.02 eV at 0 and −0.02 eV at −1. DD-RSH-CAM wasn't run in that cell, and its energies at those charges are given the same changes. Any other charge takes the change of the nearest one that was repeated. But the hybrid's state takes +0.04 eV at +1 instead, which is r²SCAN's change for another of its structures or spins.", "No positive state was found to be stable in the gap.", "Counting from the valence-band top, the study from r²SCAN's energies, in HSE06's gap of 2.0 eV, has (+1/0) at 0.79 eV; (0/−1) at 1.29 eV. That puts (+1/0) 1.24 eV and (0/−1) 0.75 eV below HSE06's conduction-band bottom. Not all of that study's levels are settled.", "At a charge of −1, it has 5 Cu at 2.22 to 2.56 Å, where O had 4 Cu at 1.84 Å, and one Cu atom has moved 0.9 Å towards the defect's site. At a charge of 0, with one unpaired electron, it has 4 Cu at 2.22 to 2.26 Å, where O had 4 Cu at 1.84 Å, and lies 0.4 Å off the site.", "At a charge of +1 it can rearrange, but the best such structure that was found misses being stable by 0.56 eV where it comes nearest: it has 4 Cu at 2.21 to 2.31 Å, where O had 4 Cu at 1.84 Å, and lies 0.5 Å off the site.", "The defect's own relaxation in DD-RSH-CAM gained 0.25 eV at +1, 0.84 eV at 0 and 0.40 eV at −1.", "The following capture's numbers are only for information, and aren't settled, since its level isn't. The atoms then move, by 7.7 amu^½ Å in mass-weighted distance, and give 0.25 eV to phonons, so the emission peaks at 1.52 eV. By the forces that set off that motion, the phonons' mean energy is 25 meV, and so the Huang–Rhys factor is 10. That makes the band 0.19 eV wide at half its height in the cold, and 0.28 eV at 300 K. The two states' parabolas cross 2.3 eV up, which is the classical barrier to capture without light. Any error in DD-RSH-CAM's gap passes into these energies."]}, "run_times": ["HSE06 single point, with a search for lower states, in our DFT code, 2 runs (54 atoms): 329 to 371 s each on 8 vCPUs (AMD EPYC, Intel Xeon).", "HSE06 relaxation, with a search for lower states, in our DFT code, 7 runs (54 atoms): 165 to 5,360 s each on 8 vCPUs (AMD EPYC, Intel Xeon).", "HSE06 band edges of the host in our DFT code (6 atoms): 7 s on 16 vCPUs (AMD EPYC).", "DD-RSH-CAM single point, with a search for lower states, in our DFT code, 2 runs (54 atoms): 2,139 to 3,336 s each on 8 vCPUs (AMD EPYC).", "DD-RSH-CAM relaxation, with a search for lower states, in our DFT code, 7 runs (54 atoms): 234 to 19,293 s each on 8 vCPUs (AMD EPYC, Intel Xeon).", "DD-RSH-CAM band edges of the host in our DFT code (6 atoms): 8 s on 16 vCPUs (AMD EPYC).", "HSE06 single point of a reference in our DFT code, 2 runs (2 atoms): 10 to 57 s each on 8 vCPUs (AMD EPYC).", "r²SCAN single point, with a search for lower states, in our DFT code, 4 runs (54 atoms): 38 to 192 s each on 8 vCPUs (AMD EPYC, Intel Xeon).", "r²SCAN single point of a reference in our DFT code, 2 runs (2 atoms): 6 to 9 s each on 8 vCPUs (AMD EPYC).", "G₀W₀ of the host in our DFT code (6 atoms): 28 s on 16 vCPUs (Intel Xeon).", "G₀W₀ of a doped supercell in our DFT code (54 atoms): 141 s on 16 vCPUs (Intel Xeon)."]}